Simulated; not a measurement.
{"formula": "Ar", "space_group": "Fm-3m", "property": "effective masses", "method": {"name": "r²SCAN+rVV10 without spin–orbit coupling or phonons, as the bare bands' conductivity masses, averaged over each edge's carriers at 300 K", "program": "The DFT code and BoltzTraP2 26.3.1"}, "notes": ["The distance to the next band is the least at one k-point, among the states within 0.1 eV of the edge.", "Spin–orbit coupling splits a degenerate valence top, and in our tests on nine cubic crystals made the holes' density-of-states mass 1.8 times lighter.", "The remaining notes are on the crystal's structure and ground state.", "In a crystal of molecules, the gap in r²SCAN+rVV10 was typically 35 to 45% narrower than by G₀W₀ in our tests."], "caution": "Some of these results are doubtful; see the notes after them.", "values": {"electron_mass_mₑ": 0.55, "electron_density_of_states_mass_mₑ": 0.55, "effective_density_of_conduction_states_at_300_K_per_cm3": 1e+19, "conduction_bottom_at": "Γ", "distance_to_the_next_conduction_band_eV": "over 5", "hole_mass_mₑ": 5.0, "hole_density_of_states_mass_mₑ": 15, "effective_density_of_valence_states_at_300_K_per_cm3": 1.5e+21, "valence_top_at": "Γ", "distance_to_the_next_valence_band_eV": 0.0}, "measured": ["Measured: electron mass 0.45 m_e (solid, from Wannier series of methyl iodide impurity, impurity absorption spectra).", "Measured: electron mass 0.5 m_e (solid, from Wannier series of Xe impurity, impurity exciton spectra)."], "structure": {"cell": {"a": 5.184}, "sites": [["Ar", "4a", 0, 0, 0]], "relaxed_in": "r²SCAN+rVV10", "starting_structure": "a measured one from the Crystallography Open Database"}, "ground_state": {"method": "r²SCAN+rVV10", "program": "dft", "energy_above_hull_meV_per_atom": 0, "magnetic_order": "none"}, "notes_on_the_results": {"notes": ["Electrons, whose edge lies at Γ: 0.55 mₑ in all directions. Their density-of-states mass, with all bands and valleys, is 0.55 mₑ. At the edge's own wavevector, the next band lies 7.29 eV higher. Among the states within 0.1 eV of the edge, that vertical distance falls to about 7.04 eV.", "Three bands meet at the valence top, to within 5 meV."], "on_the_method": {"known_error": "We have no test on crystals of molecules or on bands as narrow as its holes', whose masses depend strongly on the functional, and whose real carriers often hop as small polarons."}}, "run_times": {"this_property": ["r²SCAN+rVV10 single point with band energies, 5 runs (1 atom, 7×7×7 k-mesh): from 4 s (bands at 56 k-points) to 5 s (bands at 320 k-points) on 4 vCPUs (AMD EPYC), summing to 22 s.", "BoltzTraP2, band interpolation and Boltzmann transport (1 atom, 4 bands, 343 irreducible k-points): 10 s on 4 vCPUs (AMD EPYC).", "Together these used 2.1 vCPU-minutes."]}}